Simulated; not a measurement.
{"formula": "CaTe2", "space_group": "I4/mcm", "property": "electric field gradients and quadrupole couplings", "method": {"name": "r²SCAN+rVV10", "program": "dft", "known_error": "In our tests on 74 crystals, 83 quadrupole couplings of various elements lay typically 10% from the measured ones, and within 25% four times in five, though small ones can be far off."}, "notes": ["The gradients are for atoms at rest. Vzz is the tensor's principal value of largest size. A coupling is the size of eQVzz/h, for the isotope's tabulated quadrupole moment Q (Stone, IAEA, INDC(NDS)-0833, 2021).", "Spin–orbit coupling is left out, which can move the gradients at and beside Te. In our tests it moved some heavy elements' by next to nothing, and Bi's in Bi₂Se₃ by over half."], "caution": "The crystal's structure or ground state is in some doubt; see the notes after the results.", "structure": {"cell": {"a": 6.855, "c": 7.898}, "sites": [["Ca", "4a", 0, 0, 0.25], ["Te", "8h", 0.1438, 0.6438, 0]], "relaxed_in": "r²SCAN+rVV10", "starting_structure": "a calculated one from the Alexandria database"}, "values": {"sites": {"Ca": {"Vzz_1e21_V_per_m2": 0.25, "asymmetry": 0.0, "Vzz_axis": "along c", "isotope": "43Ca", "quadrupole_coupling_size_MHz": 0.251, "highest_NQR_line_MHz": 0.054}, "Te": {"Vzz_1e21_V_per_m2": 73.3, "asymmetry": 0.17}}}, "ground_state": {"method": "r²SCAN+rVV10", "program": "dft", "energy_above_hull_meV_per_atom": 46, "magnetic_order": "none"}, "notes_on_the_results": {"notes": ["The remaining notes are on the crystal's structure and ground state.", "Learned potentials relaxed some other structures of this formula and put them higher, and DFT didn't calculate them, so one may still be lower.", "In r²SCAN+rVV10, a gap as narrow as this crystal's is often half the real one, or less."]}, "run_times": {"this_property": ["r²SCAN+rVV10 single point with electric field gradients (6 atoms, 192 k-points): 7 s on 4 vCPUs (AMD EPYC)."]}}